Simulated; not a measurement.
{"formula": "TlS", "space_group": "I4/mcm", "property": "an insulator's optical gap, which is its quasiparticle gap less the exciton's binding", "method": {"name": "G₀W₀ with the Wannier–Mott model, starting from the crystal as relaxed in r²SCAN+rVV10", "program": "dft", "as_run": ["Optical gap by G₀W₀, with the Wannier–Mott model in place of the Bethe–Salpeter equation, in the DFT code, from r²SCAN's states on its structure from r²SCAN+rVV10. Spin–orbit coupling, phonons and the ions' screening are left out."], "by_quantity": ["optical gap: G₀W₀ and the Wannier–Mott model, for the lowest exciton, which may be dark or indirect; estimated for the indirect exciton, with the direct one at 1.79 eV, and with the binding by the Wannier–Mott model"], "in_general": "The lowest singlet exciton's binding energy is taken off G₀W₀'s gap from r²SCAN, which copper can make 1 eV too low. Spin–orbit coupling, phonons and the ions' screening are left out. The result missed 45 measured optical gaps above 3 eV by 0.4 eV on average, against HSE06's 0.8. It was 0.3 eV too high in d⁰ and f⁰ oxides under 5 eV, probably partly because our basis is incomplete, and averaged 0.3 too low above 5 eV. The DFT code calculates the quasiparticle levels and solves the equation. Our own scripts extrapolate both in k-points and basis, subtract the binding from the gap, and use the Wannier–Mott formula for an exciton that is too wide.", "caveats": ["No parameter was fitted to measurement, but r²SCAN is G₀W₀'s usual start here because it came nearest to measured gaps in tests, which may have included this crystal."]}, "notes": ["Optical gap by G₀W₀, with the Wannier–Mott model in place of the Bethe–Salpeter equation, in the DFT code, from r²SCAN's states on its structure from r²SCAN+rVV10. Spin–orbit coupling, phonons and the ions' screening are left out."], "values": {"optical_gap_by_G₀W₀_and_the_Wannier–Mott_model_in_eV": "1.3 (estimated for the indirect exciton, with the direct one at 1.79 eV, and with the binding by the Wannier–Mott model)", "energy_of_the_lowest_direct_exciton_by_G₀W₀_and_the_Wannier–Mott_model_in_eV": 1.79, "excess_of_the_least_direct_gap_over_the_band_gap_by_G₀W₀_before_the_exciton_in_eV": 0.48, "binding_energy_of_the_exciton_that_the_optical_gap_counts_in_eV": "0.04 (by the Wannier–Mott model)", "band_gap_by_G₀W₀_before_the_exciton_in_eV": 1.34, "is_found_to_have_a_dark_or_weak_lowest_exciton_with_no_bright_line_within_0.4_eV_(counted_as_no_if_its_brightness_isn't_calculated)": false}, "structure": {"cell": {"a": 7.761, "c": 6.855}, "sites": [["Tl", "4a", 0, 0, 0.25], ["Tl", "4b", 0, 0.5, 0.25], ["S", "8h", 0.1745, 0.6745, 0]], "relaxed_in": "r²SCAN+rVV10", "starting_structure": "a measured one from the Crystallography Open Database"}, "notes_on_the_results": {"notes": ["Band gap by G₀W₀: 1.34 eV, indirect, from the zone-boundary point k = (1, 0, 0) to a point near k = (0.5, 0.5, 0.26). The least direct gap is 1.83 eV, at the zone-boundary point k = (1, 0, 0). Here k is in the reciprocal axes of the conventional cell.", "The bands' curvature at r²SCAN's least direct gap suggests an exciton with a radius of 19 Å, too wide for the equation's k-meshes, so the equation wasn't tried. The Wannier–Mott model stands in, with r²SCAN's masses and an electronic permittivity of 8.53 by perturbation theory. It gives a binding energy of 0.04 eV. The exciton's brightness isn't calculated.", "Optical gap: 1.30 eV, with a numerical error of about 0.09 eV. That is an estimate of the indirect exciton's energy. Only the direct exciton is calculated, which lies at 1.79 eV, and the indirect one is taken to be bound as strongly. Light makes an indirect exciton only with a phonon, so absorption begins weakly.", "Spin–orbit coupling narrows r²SCAN's gap by 0.02 eV, which isn't included."], "on_the_method": {"caveats": ["The bands' curvature at r²SCAN's least direct gap suggests an exciton with a radius of 19 Å, too wide for the equation's k-meshes, so the equation wasn't tried. The Wannier–Mott model stands in, with r²SCAN's masses and an electronic permittivity of 8.53 by perturbation theory. It gives a binding energy of 0.04 eV.", "Optical gap: 1.30 eV, with a numerical error of about 0.09 eV. That is an estimate of the indirect exciton's energy."], "uncertainty_of_the_calculation": {"optical gap": "0.09 eV"}}}, "run_times": {"this_calculation": ["G₀W₀@r²SCAN quasiparticle energies with their ground state, 5 runs (8 atoms): from 47 s (4 k-points, 507 bands, 100 eV screening cutoff) to 14 min (4 k-points, 2,019 bands, 260 eV screening cutoff) on 4 vCPUs (Intel Xeon), summing to 26 min.", "G₀W₀@r²SCAN quasiparticle energies with their ground state (8 atoms, 4×4×4 k-mesh, 507 bands, 100 eV screening cutoff): 79 s on 16 vCPUs (AMD EPYC).", "r²SCAN+rVV10 single point with band energies (8 atoms, 5×5×5 k-mesh, bands at 8 k-points): 14 s on 4 vCPUs (Intel Xeon).", "r²SCAN single point, 2 runs (8 atoms): 4 s (45 k-points) and 8 s (192 k-points) on 4 vCPUs (Intel Xeon).", "r²SCAN single point with band energies, 7 runs (8 atoms): from 9 s (5×5×5 k-mesh, bands at 2 k-points) to 20 s (192 k-points, bands at 53 k-points) on 4 vCPUs (Intel Xeon), summing to 91 s.", "r²SCAN DFPT permittivity and Born charges with their ground state (8 atoms, 6×6×6 k-mesh, 6×6×6 k-mesh for the field's response in a reduced basis, 10×10×10 k-mesh for the sum of the electric susceptibility): 80 s on 16 vCPUs (Intel Xeon).", "r²SCAN+SOC single point with band energies (8 atoms, 72 k-points, with a search for the band edges over many further k-points): 28 s on 16 vCPUs (AMD EPYC).", "Together these used 2.7 vCPU-hours."]}}